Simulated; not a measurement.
{"formula": "Ag2HgI3Br", "space_group": "Cm", "property": "orbital make-up of the electronic states", "method": {"name": "r²SCAN+rVV10, with Löwdin's projections of the states", "program": "our DFT code", "known_error": "In our tests on 61 crystals, our DFT code and VASP agreed within 0.05 eV on a centre and 1 point on a share nine times in ten, but another choice of orbitals often changes a share by 10 to 60% of itself, and typically moves a centre by 0.1 eV, or by 0.3 for an early metal's d and 0.7 for a metal's p."}, "notes": ["Our DFT code projects the states on free atoms' orbitals, made orthogonal by Löwdin's method, and our own script averages over energy, so counts and shares are approximate.", "A shell's centre is the mean energy of the middle 80% of its filled states, over all its element's atoms, and its marks are the means around their 10% and 90% points. Its count includes its share of the bonds, so a formally empty shell has one too.", "Energies are from the valence-band top, and states are counted down to −12 eV, or −17 for Hg 5d, I 5p and Br 4p. A shell may have gaps between its marks, so its centre is a mean and needn't be a level. Weight in a distant band can pull a mark far out, and the centre too.", "The shares of the highest filled and the lowest empty state are means over any states that are degenerate with them. Those within 0.3 eV can differ, since a flatter band nearby can outweigh that state.", "These states are calculated without spin–orbit coupling, which would split Br 4p, Hg 5d and I 5p.", "The remaining notes are on the crystal's structure and ground state.", "r²SCAN+rVV10 puts Cu's and Ag's filled d levels too high, so such a compound's gap is typically 1 to 2 eV too narrow, and can close.", "With spin–orbit coupling a gap in r²SCAN+rVV10 is usually too narrow, so it needn't be nearer the real one than the gap without."], "caution": "Some of these results are doubtful; see the notes after them.", "structure": {"cell": {"a": 8.852, "b": 8.912, "c": 6.228, "beta": 91.08}, "sites": [["Ag", "4b", 0, 0.2334, 0], ["Hg", "2a", 0.2642, 0, 0.508], ["I", "2a", 0.5174, 0, 0.2446], ["I", "4b", 0.2452, 0.2746, 0.7219], ["Br", "2a", 0.9976, 0, 0.2687]], "relaxed_in": "r²SCAN+rVV10", "starting_structure": "a calculated one from the Open Quantum Materials Database"}, "values": {"filled_shells": {"Ag 4d": {"electrons_per_atom": 9.9, "centre_eV": -2.68, "lower_mark_eV": -3.7, "upper_mark_eV": -1.0}, "Hg 5d": {"electrons_per_atom": 10.0, "centre_eV": -6.48, "lower_mark_eV": -6.7, "upper_mark_eV": -5.6}, "I 5p": {"electrons_per_atom": 5.4, "centre_eV": -2.11, "lower_mark_eV": -4.2, "upper_mark_eV": -0.4}, "Br 4p": {"electrons_per_atom": 5.6, "centre_eV": -2.46, "lower_mark_eV": -4.3, "upper_mark_eV": -0.8}}, "shares_within_0.3_eV_of_the_valence_band_top_percent": {"I 5p": 62, "Ag 4d": 26, "Br 4p": 10, "Hg 5d": 1, "the rest": 2}, "shares_within_0.3_eV_of_the_conduction_band_bottom_percent": {"I 5p": 30, "Br 4p": 6, "Ag 4d": 2, "the rest": 62}, "shares_of_the_highest_filled_state_percent": {"I 5p": 64, "Ag 4d": 23, "Br 4p": 11, "Hg 5d": 1, "the rest": 1}, "shares_of_the_lowest_empty_state_percent": {"I 5p": 25, "Br 4p": 4, "Ag 4d": 2, "the rest": 69}}, "ground_state": {"method": "r²SCAN+rVV10", "program": "our DFT code", "energy_above_hull_meV_per_atom": 23, "magnetic_order": "none"}, "notes_on_the_results": {"notes": ["The rest of the states lies in shells that aren't named, such as most elements' outer s, or in no orbital, as between the atoms. At the conduction-band bottom it is so large that the named shells are a poor description. Most metals' empty p shells aren't projected on, so their neighbours' counts and shares take in part of that weight."]}, "run_times": {"this_property": ["Our DFT code, r²SCAN+rVV10 single point with density of states (7 atoms, 4×4×4 k-mesh, 9×9×9 k-mesh for the density of states): 26 s on 16 vCPUs (AMD EPYC)."]}}